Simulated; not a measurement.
{"formula": "KZnSbS3", "space_group": "P2_1/m", "property": "effective masses", "method": {"name": "r²SCAN+rVV10 without spin–orbit coupling or phonons, as the bare bands' conductivity masses, averaged over each edge's carriers at 300 K", "program": "The DFT code and BoltzTraP2 26.3.1", "known_error": "In our tests against HSE06 with spin–orbit coupling, r²SCAN's mean masses were 8% off for the electrons of 12 semiconductors and 13% off for the holes of nine, which were mostly too light."}, "notes": ["A carrier's mass is the harmonic mean over directions.", "The distance to the next band is the least at one k-point, among the states within 0.1 eV of the edge.", "Spin–orbit coupling on its heavy atoms can change the masses markedly.", "Coordinates of k are in the reciprocal axes of the conventional cell.", "The remaining notes are on the crystal's structure and ground state.", "The gap in r²SCAN+rVV10 is typically 20 to 30% too narrow, by our tests."], "caution": "Some of these results are doubtful; see the notes after them.", "structure": {"cell": {"a": 8.931, "b": 3.913, "c": 9.2, "beta": 99.25}, "sites": [["K", "2e", 0.1538, 0.25, 0.2063], ["Zn", "2e", 0.0967, 0.25, 0.5938], ["Sb", "2e", 0.6388, 0.25, 0.15], ["S", "2e", 0.1534, 0.25, 0.8516], ["S", "2e", 0.5939, 0.25, 0.8811], ["S", "2e", 0.8258, 0.25, 0.5145]], "relaxed_in": "r²SCAN+rVV10", "starting_structure": "a calculated one from the Alexandria database"}, "values": {"electron_mass_mₑ": 0.75, "electron_masses_by_direction_mₑ": {"along b": 0.29, "at 6° from [101]": 2.3, "at 4° from [10−1]": 12}, "electron_density_of_states_mass_mₑ": 2.0, "effective_density_of_conduction_states_at_300_K_per_cm3": 6.8e+19, "conduction_bottom_at": "zone-boundary point k = (0.5, 0, −0.5)", "distance_to_the_next_conduction_band_eV": 0.39, "hole_mass_mₑ": 1.9, "hole_masses_by_direction_mₑ": {"along b": 0.93, "at 8° from [101]": 2.5, "at 10° from [10−1]": 14}, "hole_density_of_states_mass_mₑ": 6.9, "effective_density_of_valence_states_at_300_K_per_cm3": 4.6e+20, "valence_top_at": "near k = (0.27, 0.14, 0.12)", "distance_to_the_next_valence_band_eV": 0.06}, "ground_state": {"method": "r²SCAN+rVV10", "program": "dft", "energy_above_hull_meV_per_atom": 57, "magnetic_order": "none"}, "notes_on_the_results": {"notes": ["HSE06 puts the conduction bottom at zone-boundary point k = (0.5, 0, 0), so the electrons' masses may differ from these."]}, "run_times": {"this_property": ["r²SCAN+rVV10 single point with band energies, 6 runs (12 atoms, 36 k-points): from 8 s (bands at 56 k-points) to 20 s (bands at 320 k-points) on 16 vCPUs (Intel Xeon), summing to 84 s.", "r²SCAN+rVV10 single point with band energies (12 atoms, 36 k-points, bands at 1 k-point): 19 s on 4 vCPUs (Intel Xeon).", "BoltzTraP2, band interpolation and Boltzmann transport (12 atoms, 6 bands, 773 irreducible k-points): 27 s on 4 vCPUs (AMD EPYC).", "Together these used 25 vCPU-minutes."]}}